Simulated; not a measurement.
{"formula": "HfAuAl", "space_group": "F-43m", "property": "infrared spectrum", "method": {"name": "r²SCAN, from the harmonic vibrations at Γ and the Born charges", "program": "dft", "known_error": "In our tests of r²SCAN on 200 measured infrared and Raman lines of 41 crystals, half of the frequencies were within 1.6% and nine in ten within 7%, soft ones worst, but no intensity was compared with a measurement."}, "notes": ["By symmetry, the optical modes are 2T2, seen in both Raman and infrared spectra.", "The lines are at their harmonic, transverse frequencies. Stability away from Γ wasn't calculated. Intensities are areas, averaged over directions and for a mole of the formula as it's written. A relative one has the largest as 100. Only the main shares of the kinetic energy are given.", "The values leave out spin–orbit coupling.", "The remaining notes are on the crystal's structure and ground state.", "In an intermetallic compound, boride, carbide or silicide of a transition metal, the gap in r²SCAN can be too wide as well as too narrow."], "caution": "The crystal's structure or ground state is in some doubt; see the notes after the results.", "values": {"infrared_active_lines": 2, "strongest_line_cm-1": 163, "its_intensity_km_per_mol": 275, "total_intensity_km_per_mol": 378, "highest_polar_longitudinal_frequency_cm-1": 262, "lines": [{"frequency_cm-1": 163, "symmetry": "T2", "relative_intensity": 100, "raman_active": true, "kinetic_energy": "Hf 53%, Au 47%"}, {"frequency_cm-1": 259, "symmetry": "T2", "relative_intensity": 38, "raman_active": true, "kinetic_energy": "Al 93%"}]}, "structure": {"cell": {"a": 6.25}, "sites": [["Hf", "4a", 0, 0, 0], ["Au", "4c", 0.25, 0.25, 0.25], ["Al", "4b", 0.5, 0.5, 0.5]], "relaxed_in": "r²SCAN", "starting_structure": "a calculated one from the Alexandria database"}, "ground_state": {"method": "r²SCAN", "program": "dft", "energy_above_hull_meV_per_atom": 26, "magnetic_order": "none"}, "notes_on_the_results": {"notes": ["The Born charges, as means over directions and each element's atoms, are 2.59 for Hf, −3.49 for Au and 0.90 for Al. A flat surface's strongest phonon polariton, at which the permittivity is −1, lies at 175 cm⁻¹.", "The remaining notes are on the crystal's structure and ground state.", "The crystal lies 26 meV per atom above another structure of this formula, one from our own calculations in space group P-62m."]}, "run_times": {"this_property": ["r²SCAN DFPT Γ-point phonons, permittivity and Born charges with their ground state (3 atoms, 7×7×7 k-mesh, 10×10×10 k-mesh for the density and further k-points of its own for the field's response): 32 s on 4 vCPUs (Intel Xeon)."]}}